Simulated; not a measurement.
{"formula": "La3YO6", "space_group": "Ia-3", "property": "barrier to an ion's migration", "of": {"ion": "O", "charge": -2, "mechanism": "interstitial", "path": "the easiest"}, "method": {"name": "HSE06 in a supercell, on paths from nudged elastic bands in the learned potential PET-MAD", "program": "The DFT code, with UPET 0.3.1 and ASE 3.30 for the paths", "known_error": "In our tests on 21 barriers of charged defects in insulators, nearly all of them vacancies, HSE06 missed the measured one by 0.16 eV on average and was too low in 17, where r²SCAN missed by 0.13 eV."}, "notes": ["The barrier is the least energy, above the lowest form of one isolated interstitial, at which the hops that were found join into an endless path. The energy to make the interstitial, its binding to other defects, and zero-point motion are left out.", "The potential's own values, the hops' lengths and the size corrections come from structures that the learned potential PET-MAD relaxed and DFT didn't. The potential was trained on r²SCAN, and has no notion of charge.", "Each energy has its own size correction, for the strain between the defect and its periodic copies, which the potential finds in a cell of 320 atoms.", "HSE06 samples the supercell's whole zone with one special k-point.", "Fixed settings of the search for hops, unless a run says otherwise: BFGS relaxes the defect's forms to 0.015 eV/Å or for 150 steps, whichever comes first. A band starts with 5 to 9 images between its ends, and has springs of 1 eV/Å² and the improved tangent. FIRE moves it to 0.3 eV/Å or for 25 steps, and then, with its top image climbing and looser limits for the others, to 0.04 eV/Å or for 80 steps. A band that passes a resting place is split there. A top image that hasn't settled is then moved on its own, by BFGS. A hop is given up if its ends relax to other places, if over 0.12 eV/Å is left on its top image, or if an atom jumps over 2.2 Å between images. In a larger cell BFGS relaxes each form and saddle to 0.01 eV/Å or for 110 steps, with a saddle kept from moving along its band. Any band still running 120 minutes into the search is stopped, and so is any relaxation at 180 minutes.", "Fixed settings of DFT's correction of a hop: it takes up to 10 quasi-Newton steps, which start from the potential's force constants and move no atom over 0.2 Å. They end once the next is predicted to change the energy by under 0.02 eV, or 0.06 after the last that is allowed, and that change is added. A saddle whose first forces reach 0.15 eV/Å (rms) is also tested by a step off it, if any step is left. HSE06 takes its own such steps after the semilocal functional's, from that one's geometry and force constants wherever it has settled the cell.", "The remaining notes are on the crystal's structure and ground state.", "The gap in r²SCAN is typically 20 to 30% too narrow, by our tests."], "caution": "Some of these results are doubtful; see the notes after them.", "structure": {"cell": {"a": 11.192}, "sites": [["La", "24d", 0.2815, 0, 0.25], ["Y", "8a", 0, 0, 0], ["O", "48e", 0.0954, 0.1343, 0.6266]], "relaxed_in": "r²SCAN", "starting_structure": "an ordered model of a disordered alloy, made by putting other elements into a structure from the Materials Project or the Crystallography Open Database and relaxing it with the learned potential PET-OMat"}, "values": {"barrier_eV": 1.0, "path_crosses_the_crystal": "in all three directions", "hops_calculated_in_DFT": [{"between": "form A and form B", "atoms_move_by_Å": [2.59, 2.54], "saddle_above_the_lowest_form_eV": 1.0}], "neighbours_of_the_ion_that_moves_farthest": {"at_the_limiting_saddle": "1 Y at 2.07 Å and 1 La at 2.24 Å", "nearest_other_atom_there": "O at 2.86 Å", "nearest_Y_there_had_they_not_moved": "2.04 Å"}, "size_correction_in_the_barrier_eV": 0.04, "by_the_learned_potential_alone": {"barrier_eV": 0.86, "energies_along_the_limiting_hop_without_size_correction_eV": [0.0, 0.19, 0.37, 0.47, 0.65, 0.81, 0.65, 0.26, 0.12], "limiting_hop_bows_by_Å": 0.1}}, "ground_state": {"method": "r²SCAN", "program": "dft", "energy_above_hull_meV_per_atom": 23, "magnetic_order": "none"}, "notes_on_the_results": {"notes": ["The supercell has 80 atoms and repeats every 11.2 Å, with the crystal's lattice held. The interstitial is made by adding O²⁻, against a uniform background charge, so no polaron goes with it. The lattice is r²SCAN's, and HSE06's own could give another barrier. The potential has no notion of charge, so its own energies may be those of another charge.", "As the potential relaxes it, without DFT, the interstitial can rest in several forms. Form A is at (0.14, 0.14, 0.14), with 1 Y at 2.29 Å and 3 La at 2.37 Å. Form B, which is 0.24 eV higher, is at (0.25, 0.25, 0.25), with 6 La at 2.61 to 2.68 Å and 6 O at 2.78 to 2.82 Å.", "For comparison, r²SCAN by the DFT code puts the limiting saddle 0.86 eV above the same form of the interstitial, with the same correction for the cell's size, where HSE06 has 1.00.", "On the interstitial as r²SCAN had relaxed it, HSE06 found forces of 0.08 eV/Å (rms), so small that the gain from relaxing was only estimated. On the saddle as r²SCAN had relaxed it, HSE06 found forces of 0.07 eV/Å (rms), and took 1 step, which moved atoms by up to 0.06 Å.", "In the supercell the potential has 0.81 eV for the saddle that limits its own easiest path, and on the same structures, with no atom moved, a second potential, PET-OMat, has 0.84 eV.", "The search follows a limited number of forms and hops, and can miss a lower path. Of 13 candidate hops, 7 were followed to a saddle, and 5 of those proved to be several hops in a row.", "The remaining notes are on the crystal's structure and ground state.", "Another structure of this formula, one built by analogy in space group R-3, lies 20 meV per atom below the crystal."]}, "run_times": {"this_property": ["HSE06 single point, 4 runs: from 18 s (40 atoms, 2 k-points) to 80 s (81 atoms, 1 k-point, charged cell) on 16 vCPUs (AMD EPYC), summing to 4.2 min.", "r²SCAN single point, 5 runs: from 11 s (40 atoms, 2 k-points) to 58 s (81 atoms, 1 k-point, charged cell) on 4 vCPUs, summing to 3.5 min.", "The learned potential PET-MAD, relaxations and nudged elastic bands for an interstitial's hops (81 atoms, at least 7 paths, minima and saddles relaxed again with 321 atoms): 12 min on 16 vCPUs (AMD EPYC).", "The learned potential PET-MAD, finite-difference Hessian to precondition DFT's steps, 2 runs (81 atoms): 1.7 to 1.8 min each on 4 vCPUs (AMD EPYC).", "Together these used 4.9 vCPU-hours."]}}